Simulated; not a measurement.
{"formula": "Ca2ZnIn8", "space_group": "P4/mmm", "property": "Bader charges", "method": {"name": "r²SCAN, with Bader's analysis of the density", "program": "our DFT code", "known_error": "In our tests on over 100 crystals, our DFT code's and VASP's mean charges of an element differed by 0.01 e in the median, and by about 0.3 e at most, in perchlorates, where our DFT code's match a calculation with all the electrons."}, "notes": ["Sites are numbered by element in the order of the structure's list, and are given only where an element's atoms differ by 0.05 e or more.", "A Bader charge is not an oxidation state: in a salt it's usually smaller, and in an alloy it also counts how the atoms share the space.", "Our own script averages the atoms' charges, and gives any maximum of the density on a bond between two like atoms of a non-metal or metalloid to those atoms.", "Electrons between the atoms, as in an electride, count as an atom's unless the density has a maximum there."], "values": {"mean_charges_e": {"Ca": 1.3, "Zn": -0.19, "In": -0.3}, "charges_of_unlike_sites_e": {"In1": -0.44, "In2": -0.39, "In3": -0.19}, "mean_basin_volumes_Å3": {"Ca": 14.6, "Zn": 17.9, "In": 28.8}}, "structure": {"cell": {"a": 4.81, "c": 11.983}, "sites": [["Ca", "2g", 0, 0, 0.3121], ["Zn", "1a", 0, 0, 0], ["In", "2e", 0, 0.5, 0.5], ["In", "2h", 0.5, 0.5, 0.3046], ["In", "4i", 0, 0.5, 0.1279]], "relaxed_in": "r²SCAN", "starting_structure": "a calculated one from the Alexandria database"}, "ground_state": {"method": "r²SCAN", "program": "our DFT code", "energy_above_hull_meV_per_atom": 42, "magnetic_order": "none"}, "run_times": {"this_property": ["Our DFT code, r²SCAN single point with Bader charges (11 atoms, 300 k-points): 31 s on 4 vCPUs (AMD EPYC)."]}}